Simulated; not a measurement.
{"formula": "NiRh4Pt3", "space_group": "I4/mmm", "property": "magnetic ground state among collinear orders", "method": {"name": "r²SCAN", "program": "dft", "known_error": "On metals of V to Ni other than oxides and halides in our tests, it told rightly whether a magnet has a net moment or is an antiferromagnet in 82 of 96, made strong magnets' net moments 14% too large on average, and gave moments to 13 of 22 that have no magnetic order. Its competing phases and elements may have used any of our builds. Put on one zero, their energies agreed within 0.13 meV per atom in nine of ten, but about one magnetic run in fifty ended in another state."}, "notes": ["The moments are spins alone, and a site's is that within a sphere whose radius is about 0.4 of its atom's shortest bond.", "A label such as Pt1 counts that element's sites, in the structure's order.", "The values with spin–orbit coupling rest on a further run, with no atom moved and the spins started along c. All the others leave it out.", "Moments that are too large can reverse the polarisation's sign, as they do in iron.", "In our tests r²SCAN made most magnetic metals' net moments too large, a few by over half. A weak moment can be several times too large, and even a large one may not be real."], "caution": "Some of these results are doubtful; see the notes after them.", "values": {"magnetic_order": "ferromagnetic", "kind_of_order_is_decided_in_this_method": true, "net_moment_μB_per_formula_unit": 3.97, "magnetisation_T": 0.41, "site_moments_μB": {"Ni": 1.12, "Rh": 0.55, "Pt1": 0.24, "Pt2": 0.29}, "spin_polarisation_at_fermi_level_percent": -9, "with_spin_orbit": {"sizes_of_spin_moments_μB": {"Ni": 1.08, "Rh": 0.51, "Pt": 0.25}, "net_spin_moment_μB_per_formula_unit": 3.72}, "without_it_on_the_same_k_points": {"sizes_of_spin_moments_μB": {"Ni": 1.1, "Rh": 0.54, "Pt": 0.27}, "net_spin_moment_μB_per_formula_unit": 3.92}, "list_of_orders": [{"order": "parallel spins", "energy_meV_per_magnetic_atom": 0}, {"order": "spins opposed in none of the Ni–Ni pairs at 3.82 Å and all of the Rh–Rh pairs at 3.97 Å", "energy_meV_per_magnetic_atom": 45}, {"order": "spins opposed in half of the Ni–Ni pairs at 3.82 Å and all of the Rh–Rh pairs at 3.97 Å (0.3 μB on only half of the Rh)", "energy_meV_per_magnetic_atom": 111}]}, "structure": {"cell": {"a": 3.819, "c": 15.411}, "sites": [["Ni", "2a", 0, 0, 0], ["Rh", "8g", 0, 0.5, 0.1212], ["Pt", "2b", 0, 0, 0.5], ["Pt", "4e", 0, 0, 0.2507]], "relaxed_in": "r²SCAN", "starting_structure": "a calculated one from the Alexandria database"}, "ground_state": {"method": "r²SCAN", "program": "dft", "energy_above_hull_meV_per_atom": 33}, "notes_on_the_results": {"notes": ["By their coarse meshes of k-points, the list's energies can be several meV off.", "The polarisation is averaged over about 0.1 eV, and is negative since it favours the minority spin.", "This is the lowest state found from 14 collinear starts. The list's distances and energies, per Ni, are from rougher runs with fewer k-points, on the structure relaxed from parallel spins. With the two compared states relaxed and with the full k-points, the best other state lies 34 meV per Ni higher. Most of the moment lies outside the spheres of the atoms that count as magnetic, so these energies aren't couplings between those atoms' spins. The list leaves out further states, from +120 up."]}}